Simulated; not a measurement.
{"formula": "Eu2VO4(SO4)", "space_group": "I-4m2", "property": "electric field gradients and quadrupole couplings", "method": {"name": "r²SCAN", "program": "dft", "known_error": "In our tests on 74 crystals, none a known magnet or with a U, 83 quadrupole couplings lay typically 10% from the measured ones, but small ones can be far off, and in four salts with nearly degenerate d orbitals Fe's Mössbauer splittings were mostly 1.6 to 3 times too large."}, "notes": ["The gradients are for atoms at rest. Vzz is the tensor's principal value of largest size. A coupling is the size of eQVzz/h, for the isotope's tabulated quadrupole moment Q (Stone, IAEA, INDC(NDS)-0833, 2021). A site's number counts its element's sites in the structure's order.", "Spin–orbit coupling is left out, which can move the gradients at and beside Eu. In our tests it moved some heavy elements' by next to nothing, and Bi's in Bi₂Se₃ by over half.", "The gradients are those of the magnetic state, whose order, uneven filling of the orbitals or slight distortion can give a site a gradient or an asymmetry that the structure's symmetry forbids. Where it makes a site's atoms differ, the largest is given. An NQR line leaves out the hyperfine field of that order, which would split it.", "The remaining notes are on the crystal's structure and ground state.", "r²SCAN can make the volume of a compound of divalent Eu 5% too small. It also binds trivalent Eu too weakly, by about 0.6 eV for each Eu atom beyond its usual error, in our test against measurement.", "r²SCAN can choose the wrong magnetic order in a metal."], "caution": "Some of these results are doubtful; see the notes after them.", "values": {"sites": {"Eu1": {"Vzz_1e21_V_per_m2": null}, "Eu2": {"Vzz_1e21_V_per_m2": null}, "V": {"Vzz_1e21_V_per_m2": -4.37, "asymmetry": 0.01, "Vzz_axis": "along c", "isotope": "51V", "quadrupole_coupling_size_MHz": 5.49, "highest_NQR_line_MHz": 1.18}, "S": {"Vzz_1e21_V_per_m2": -0.04}, "O1": {"Vzz_1e21_V_per_m2": 2.06, "asymmetry": 0.56, "isotope": "17O", "quadrupole_coupling_size_MHz": 1.28, "highest_NQR_line_MHz": 0.363}, "O2": {"Vzz_1e21_V_per_m2": 13.8, "asymmetry": 0.03, "isotope": "17O", "quadrupole_coupling_size_MHz": 8.56, "highest_NQR_line_MHz": 2.57}}}, "structure": {"cell": {"a": 7.283, "c": 6.338}, "sites": [["Eu", "2a", 0, 0, 0], ["Eu", "2c", 0, 0.5, 0.25], ["V", "2b", 0, 0, 0.5], ["S", "2d", 0, 0.5, 0.75], ["O", "8i", 0.1817, 0, 0.6715], ["O", "8i", 0.3374, 0, 0.1096]], "relaxed_in": "r²SCAN", "starting_structure": "a calculated one, made by putting other elements into a structure from the Materials Project or the Crystallography Open Database and relaxing it with the learned potential PET-OMat"}, "ground_state": {"method": "r²SCAN", "program": "dft", "energy_above_hull_meV_per_atom": 0, "magnetic_order": "antiferromagnetic"}, "notes_on_the_results": {"notes": ["In 10²¹ V/m², Vzz comes out as −13.5 (asymmetry 0.40) at Eu1 and −7.86 (asymmetry 0.30) at Eu2. That isn't given as a value, since the f shell isn't half full, and this calculation can't be relied on for which of its orbitals are filled.", "By Löwdin's projections, V's d orbitals hold 3.27 electrons, and dxy + dx²−y² − (dxz + dyz)/2 − dz² is −0.03, with z along the axis of Vzz. These counts move charge from anions to cations, so they compare only between sites with like neighbours, and to about 0.03 electron. A positive imbalance makes Vzz more positive, but uneven p orbitals, which aren't counted, often outweigh it.", "At S, O1 and O2, a coarser mesh of k-points may change the gradient by up to a quarter, or by 0.04 × 10²¹ V/m² where it is small.", "At S the asymmetry comes out as 0.81, and 33S's coupling and highest NQR line as 0.06 and 0.033 MHz. Only Vzz is given as a value, and it shows only that the gradient is near zero, since in a metal so small a one may be mostly the k-mesh's noise.", "Where the asymmetry is near 1, Vzz's sign and axis say little.", "The remaining notes are on the crystal's structure and ground state.", "Its Eu has a moment of about 6 μB, which marks it as trivalent, or nearly so. The real trivalent ion has no moment in its ground state, since its orbital moment, which is left out here, cancels its spin. r²SCAN also puts its one empty majority-spin 4f level at or just above the Fermi level, which closes any real gap or makes it far too narrow.", "The ground state's Fermi level lies less than 0.1 eV above a gap of about 0.3 eV, with 2 electrons between them for every 24 atoms, and less than 0.1 eV below a gap of about 1.4 eV, with 2 holes between them for every 24 atoms. r²SCAN puts europium's filled 4f states too high, which often closes a gap. In that functional the crystal's electrons nearly fill whole bands, so the real one may well be a semiconductor."]}, "run_times": {"this_property": ["r²SCAN single point with electric field gradients, with its SCF unconverged, 2 runs (24 atoms, spin-polarised): 13 min (256 k-points) and 34 min (605 k-points) on 16 vCPUs (Intel Xeon).", "r²SCAN single point with electric field gradients, 2 runs (24 atoms, spin-polarised): 29 min (256 k-points) and 31 min (605 k-points) on 32 vCPUs (Intel Xeon).", "r²SCAN single point, with its SCF unconverged (24 atoms, 256 k-points, spin-polarised): 15 min on 16 vCPUs (Intel Xeon).", "r²SCAN single point (24 atoms, 256 k-points, spin-polarised): 12 min on 32 vCPUs (Intel Xeon).", "Together these used 55 vCPU-hours."]}}